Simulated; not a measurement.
{"formula": "ZrTiPd2Sn2", "space_group": "Pm", "property": "effective masses", "method": {"name": "r²SCAN without spin–orbit coupling or phonons, as the bare bands' conductivity masses, averaged over each edge's carriers at 300 K", "program": "The DFT code and BoltzTraP2 26.3.1", "known_error": "In our tests against HSE06 with spin–orbit coupling, r²SCAN's mean masses were 8% off for the electrons of 12 semiconductors and 13% off for the holes of nine, which were mostly too light."}, "notes": ["A carrier's mass is the harmonic mean over directions.", "The distance to the next band is the least at one k-point, among the states within 0.1 eV of the edge.", "Spin–orbit coupling on its heavy atoms can change the masses markedly.", "Coordinates of k are in the reciprocal axes of the conventional cell.", "The remaining notes are on the crystal's structure and ground state.", "In an intermetallic compound, boride, carbide or silicide of a transition metal, the gap in r²SCAN can be too wide as well as too narrow."], "structure": {"cell": {"a": 8.863, "b": 4.433, "c": 13.293, "beta": 109.46}, "sites": [["Zr", "1a", 0, 0, 0], ["Zr", "1a", 0.2501, 0, 0.4984], ["Zr", "1a", 0.5012, 0, 0.0002], ["Zr", "1b", 0.1243, 0.5, 0.748], ["Ti", "1a", 0.7481, 0, 0.4969], ["Ti", "1b", 0.3759, 0.5, 0.25], ["Ti", "1b", 0.6244, 0.5, 0.7469], ["Ti", "1b", 0.875, 0.5, 0.2502], ["Pd", "1a", 0.1863, 0, 0.8739], ["Pd", "1a", 0.4399, 0, 0.3716], ["Pd", "1a", 0.6871, 0, 0.8702], ["Pd", "1a", 0.9329, 0, 0.3725], ["Pd", "1b", 0.0638, 0.5, 0.1298], ["Pd", "1b", 0.3177, 0.5, 0.6242], ["Pd", "1b", 0.5669, 0.5, 0.1295], ["Pd", "1b", 0.8066, 0.5, 0.6201], ["Sn", "1a", 0.1257, 0, 0.2511], ["Sn", "1a", 0.379, 0, 0.7489], ["Sn", "1a", 0.6263, 0, 0.2511], ["Sn", "1a", 0.8682, 0, 0.7438], ["Sn", "1b", 0.2523, 0.5, 0.0038], ["Sn", "1b", 0.5023, 0.5, 0.4955], ["Sn", "1b", 0.7501, 0.5, 0.9989], ["Sn", "1b", 0.9943, 0.5, 0.4963]], "relaxed_in": "r²SCAN", "starting_structure": "a calculated one from the Open Quantum Materials Database"}, "values": {"electron_mass_mₑ": 0.79, "electron_masses_by_direction_mₑ": {"at 2° from the normal to the ab plane": 0.76, "along b": 0.79, "at 2° from a": 0.81}, "electron_density_of_states_mass_mₑ": 1.8, "effective_density_of_conduction_states_at_300_K_per_cm3": 6.1e+19, "conduction_bottom_at": "zone-boundary point k = (0, 0.5, 0.5)", "distance_to_the_next_conduction_band_eV": 0.0, "hole_mass_mₑ": 1.0, "hole_masses_by_direction_mₑ": {"at 6° from a": 0.98, "across that direction": 1.1}, "hole_density_of_states_mass_mₑ": 3.2, "effective_density_of_valence_states_at_300_K_per_cm3": 1.4e+20, "valence_top_at": "Γ", "distance_to_the_next_valence_band_eV": 0.0}, "ground_state": {"method": "r²SCAN", "program": "dft", "energy_above_hull_meV_per_atom": 11, "magnetic_order": "none"}, "notes_on_the_results": {"notes": ["The conduction band comes within 0.02 eV of its bottom at Γ too.", "Two bands meet at the conduction bottom, to within 5 meV.", "Three bands meet at the valence top, to within 5 meV."]}, "run_times": {"this_property": ["r²SCAN single point with band energies, 6 runs (24 atoms, 48 k-points): from 30 s (bands at 39 k-points) to 3.7 min (bands at 320 k-points) on 16 vCPUs (AMD EPYC), summing to 15 min.", "BoltzTraP2, band interpolation and Boltzmann transport (24 atoms, 12 bands, 802 irreducible k-points): 20 s on 4 vCPUs (Intel Xeon).", "Together these used 4.0 vCPU-hours."]}}